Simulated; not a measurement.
{"formula": "CsK5Ru2O9", "space_group": "Pnma", "property": "magnetic ground state among collinear orders", "method": {"name": "r²SCAN", "program": "dft", "known_error": "On insulators without a U in our tests, it told rightly whether a magnet has a net moment or is an antiferromagnet in 124 of 135, missed measured ordered moments by 0.4 μB on average, and gave an order to 9 of 22 that really have none. Its competing phases and elements may have used any of our builds. Put on one zero, their energies agreed within 0.13 meV per atom in nine of ten, but about one magnetic run in fifty ended in another state."}, "notes": ["The moments are spins alone, and a site's is that within a sphere whose radius is about 0.4 of its atom's shortest bond. That holds only a third to three quarters of a 4d or 5d ion's spin.", "A label such as Ru1 counts that element's sites, in the structure's order."], "caution": "Some of these results are doubtful; see the notes after them.", "values": {"magnetic_order": "antiferromagnetic", "kind_of_order_is_decided_in_this_method": false, "net_moment_μB_per_formula_unit": 0.0, "site_moments_μB": {"Ru1": [0.88, -0.88], "Ru2": [0.8, -0.8], "O1": [0.22, -0.22], "O2": [0.22, -0.22], "O3": [0.18, -0.18], "O4": [0.16, -0.16], "O5": [0.03, -0.03], "O6": [0.05, -0.05], "O7": [0.18, -0.18]}, "list_of_orders": [{"order": "the ground state's order (spins opposed in all of the Ru1–Ru2 pairs at 5.77 Å, none at 5.90 Å and all at 6.03 Å)", "energy_meV_per_magnetic_atom": -2.3}, {"order": "spins opposed in all of the Ru1–Ru2 pairs at 5.77 Å, all at 5.90 Å and none at 6.03 Å", "energy_meV_per_magnetic_atom": -2.0}, {"order": "spins opposed in 3/4 of the Ru1–Ru2 pairs at 5.77 Å, 1/4 at 5.90 Å and 3/4 at 6.03 Å", "energy_meV_per_magnetic_atom": -1.9}, {"order": "spins opposed in all of the Ru1–Ru2 pairs at 5.77 Å, half at 5.90 Å and none at 6.03 Å", "energy_meV_per_magnetic_atom": -1.8}, {"order": "parallel spins", "energy_meV_per_magnetic_atom": 0}]}, "structure": {"cell": {"a": 17.025, "b": 8.223, "c": 9.077}, "sites": [["Cs", "4c", 0.2277, 0.25, 0.2436], ["K", "4c", 0.4784, 0.25, 0.7469], ["K", "8d", 0.0998, 0.0036, 0.5343], ["K", "8d", 0.1026, 0.5128, 0.9785], ["Ru", "4c", 0.0069, 0.25, 0.2517], ["Ru", "4c", 0.2457, 0.25, 0.8002], ["O", "4c", 0.0026, 0.25, 0.4657], ["O", "4c", 0.0102, 0.25, 0.038], ["O", "4c", 0.1469, 0.25, 0.736], ["O", "4c", 0.3144, 0.25, 0.6558], ["O", "4c", 0.4002, 0.25, 0.2538], ["O", "8d", 0.0596, 0.0599, 0.2551], ["O", "8d", 0.2439, 0.5777, 0.4176]], "relaxed_in": "r²SCAN", "starting_structure": "a calculated one from the Materials Project"}, "ground_state": {"method": "r²SCAN", "program": "dft", "energy_above_hull_meV_per_atom": 0}, "notes_on_the_results": {"notes": ["By their coarse meshes of k-points, the list's energies can be several meV off.", "The magnetic order is undecided, since the lowest states are too close to rank with confidence. One of them has a net moment of 1.0 μB per formula unit, and the values are for another. Spins are opposed in all of the Ru1–Ru2 pairs at 5.77 Å and in none at 5.90 Å. The spins form alternating (001) layers, 4.5 Å apart.", "This is the lowest state found from 46 collinear starts. The list's distances and energies, per Ru, are from rougher runs with fewer k-points, on the structure relaxed from parallel spins. With the full k-points, and relaxed only where that promised a gain, this state lies 2.3 meV per Ru below parallel spins. Relaxing this order promised next to no gain, so its structure is the one to which the parallel start relaxed. The list leaves out further states, from −1.8 up.", "Without a U, the gap in r²SCAN of a compound with moments on an open d shell can be several times too narrow.", "The ground state leaves out spin–orbit coupling, which is strong on Ru, and can change or remove the moments, and with them the order and any gap."]}}